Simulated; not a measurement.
{"title": "Selective deposition: Ru(tmm)(CO)₃ [tricarbonyl(trimethylenemethane)ruthenium] on a layer of the inhibitor butanal on amorphous Si₃N₄ with 4.3 NH₂ and 4.3 NH per nm²", "layer": {"each_molecule_binds_by": "butanal → C₄H₈O*", "note": "The layer is taken as given here, whether or not it would form and last at a process's temperature."}, "notation": "A star marks what is bound to the surface, and an inhibitor's group is written as its formula in square brackets.", "series": [{"series": "Selective deposition: Ru(tmm)(CO)₃ [tricarbonyl(trimethylenemethane)ruthenium] on a layer of butanal on each surface", "what_changes": "the surface"}, {"series": "Selective deposition: each precursor on a layer of butanal on amorphous Si₃N₄ with 4.3 NH₂ and 4.3 NH per nm²", "what_changes": "the precursor"}, {"series": "Selective deposition: Ru(tmm)(CO)₃ [tricarbonyl(trimethylenemethane)ruthenium] on a layer of each inhibitor on amorphous Si₃N₄ with 4.3 NH₂ and 4.3 NH per nm²", "what_changes": "the inhibitor"}], "method": {"slab": "The slab was cut from a glass that learned NEP potentials quenched from the melt, and that r²SCAN+rVV10 relaxed to zero stress. Its lower part is held, and the cut bonds there are capped with H. The learned PET-MAD-S 1.6 annealed both the glass and the slab's top, and r²SCAN+rVV10 then chose among several forms. Learned potentials proposed the layer's packing. For this record DFT relaxed all but the 39 held atoms of the slab's 118 (Si₃₁C₄H₃₆N₄₆O), in a periodic cell of 10.73 by 10.87 Å at 87° (1.16 nm²) that is 30 Å high.", "dft": "Plane-wave PAW DFT, with a cutoff of 540 eV (around which the plane waves fade out), the Γ point alone, Gaussian smearing of 0.01 eV and a dipole correction. Each gas is one molecule in a box, at the same cutoff. Structures were converged on r²SCAN+rVV10's own forces, to 0.05 eV/Å, or at worst 0.1, unless a doubt says otherwise, by our optimiser, in which a learned potential only chooses the next point. Each energy is then a single point with a search for lower electronic states, magnetic ones included. The values in HSE06-D3(BJ), optB88-vdW, rev-vdW-DF2 and ωB97M-V are such single points on r²SCAN+rVV10's structures, and not those methods' own minima or saddles.", "search": "The structures were proposed by the potential PET-MAD (PET-MAD-S 1.6, learned from r²SCAN without spin), with D3(BJ) added. For binding, the whole precursor was dropped on the layer from up to 32 starts, and the lowest were briefly annealed with the layer. A reaction's own start counts as bound too, unless the potential's way in to it has a hump that would hinder it. A lower start behind such a hump is noted, or listed as a reaction if it binds by over 1.8 eV. Each search's energies count from the lowest, in DFT, of a few forms of the layer alone, among them any lower one that it had itself made. These reactions were searched, unless a note says otherwise: the sort that is fastest on the clean face and up to two others, at the roomiest places that the layer leaves, and the likeliest of a few sorts of attack on the inhibitor. For each, the precursor was lowered into the layer from up to 32 starts, held with its bonds half made, and annealed. The lowest structures were climbed to saddles, or scanned along those bonds. Where the top was low, the precursor was also drawn back out by stages, to look for a higher point on its way in. DFT then converged the best path's top and its products, but didn't follow the path between them. A saddle has a negative curvature in DFT along the reacting bonds, and may have soft unstable motions besides. Where none was reached, the top is a structure that springs held, without the springs' energy, which can lie above or below the true saddle. Where the way in has a top too, the values are for the one whose free energy at 500 K is estimated to be higher, and each rate takes whichever is higher by its own method and temperature. A second learned potential also annealed some of the best structures, and its structure is used where DFT found that clearly lower. A lower pose or path, or another reaction altogether, may exist.", "warnings": "The optimiser's points go through the program's interface for dynamics, which can warn of a trajectory's energy whenever the search jumps to an unrelated structure. A real change of electronic state at a given structure shows against its single point, and is then listed as a doubt.", "states": "All of these are r²SCAN+rVV10's, unless a key names another method. An atom's number is its place in the cell, and a bonded neighbour is any atom within about 1.3 times the sum of the covalent radii, which at a saddle can be a mere contact. Energies count from the surface before the step, with any arriving gas far away. A slab's gap and edges are those of the whole thin slab at its k-points, surface states and underside included, so they aren't the material's own. The dipole is the whole cell's, and is positive where its positive end is on top. The room above a site is the mean distance to the inhibitors' nearest heavy atom from points 1.5, 3 and 4.5 Å above it, each counted up to 6 Å. Positions are those of the precursor and the atoms that hold it, with the vacuum along +z.", "rates": "Rates are by transition-state theory, from each named method's energies on r²SCAN+rVV10's structures, with a value for each temperature. The spread is the range of the methods' logarithms. rev-vdW-DF2 and optB88-vdW are close kin, so their agreement shows little. Gases are ideal, with their translation, rigid rotation, symmetry number and spin. Calculated vibrations are r²SCAN+rVV10's harmonic ones, of the whole molecule and of the surface's light atoms that it engages. A small imaginary one counts as real, and any under 50 cm⁻¹ is raised to that. Estimated vibrations come from a rule of ours, which turns a gas's rigid motions into soft vibrations and is fitted to calculated ones, so their prefactors are only typical ones. On 919 calculated states, most of them outside that fit, it misses the free energy's thermal part by 12% on average (about 13-fold in a rate at 280 °C), and by far more with bulky ligands, so it's shifted to match a like calculated state where there is one. For a bulky precursor that is bonded or reacting on an insulator's layer, that shift instead comes from fits of ours to how tightly its structure is held, made on about 4,000 calculated states. With each face left out in turn, they miss those states' thermal part by 5% on average (about threefold in a rate at 250 °C). They're less sure in the most crowded states, and at a top that is no saddle. Every site is taken to cover 0.2 nm², to match the calculated one, to ignore its neighbours and to trap each molecule that strikes it while it's empty. Desorption follows from that by detailed balance. “At once” marks a constant over kT/h, about 10¹³ s⁻¹, where this theory fails and no spread is given. A reaction's rate is how fast an unreacted site is converted for good, if that were its only reaction. A product can fall back until its by-product leaves, or until a further step uses it up, which is assumed to take a second. Only the time that a site spends unreacted is counted, so a rate can exceed that step's. The rate includes the wait for a molecule, so it can't exceed the collisions, and methods that all reach that limit may still differ on the barrier. Tunnelling, other conformers and a weakly bound molecule's free gliding are left out, so the spread isn't the whole error. These are single steps on an ideal face, and not rates of growth."}, "known_errors": ["This method's transition states missed our check against measurements: r²SCAN+rVV10 put 18 of 19, mostly of small molecules on silicon and metals, lower against the gas than experiments do, and was off by 0.38 eV on average (76% of their mean size, or 3.7 decades in a rate at 250 °C), and rev-vdW-DF2 by 0.30 eV (59%). A second check judged r²SCAN+rVV10's mean errors by pass marks that we fixed beforehand. Its measurements are mostly of small molecules, and its desorptions mostly of weakly bound ones, near 200 K. The 55 free-energy barriers to desorption from metals were 22% off, mostly too high, which passes, but is no better than guessing one value for all (rev-vdW-DF2 was 30% off, mostly too low, and misses). Without Au and Ag r²SCAN+rVV10's error is 32%, which would miss. The 31 on bare oxides and graphite were 18% off, which passes (rev-vdW-DF2 was 29% off, and misses). The 20 prefactors of desorption were 1.5 decades off, mostly too high, which only just passes, but is no better than guessing one value for all. The 16 free-energy barriers to a first reaction on metals were 26% off, mostly too low, which misses (rev-vdW-DF2 was 26% off, mostly too low, and misses). The 14 free-energy barriers to a layer's decomposition on metals were 51% off, mostly too high, which misses, and is no better than guessing one value for all (rev-vdW-DF2 was 50% off, and misses). The worst was four times too high, in a perfect layer that left its fragments no free site, and 3 more layers gave no value. The 10 chances that a precursor reacts at a collision were 4.2 decades off, too high in 8, which misses, and is no better than guessing one value for all (rev-vdW-DF2 was 4.0 decades off, too high in 8, and misses). About half of those references are our estimates from the dose that saturates a face, whereas the calculation is for its best site. The 12 chances that H₂ or CH₄ reacts at a collision with a metal were 1.6 decades off, too high in 12, which passes (rev-vdW-DF2 was 1.0 decades off, too high in 10, and passes). The 43 full layers' densities were 27% off, which misses. On metals the outcome was right for 42 of 43 molecules that react on heating, and 18 of 27 that leave whole, which misses. Another 5 of its slowest cases hadn't ended. No rate was checked for a precursor of Mo, Ru or Hf, on a native oxide, or for any precursor on a layer.", "The layer is one packing in a small periodic cell, on an ideal slab, and a missing molecule repeats in every cell. A real layer has a range of gaps, and boundaries and dirt, and can spread aside to make room. A co-reactant can also change it, as by hydrolysing a silane's remaining ligands. So these numbers don't say whether a real film grows. No barrier in a layer has been checked against a measurement.", "Forty cases on layers were searched again, from another seed and with twice the effort. In r²SCAN+rVV10, 76 bound states moved by 0.06 eV on average (5% of the binding), and three were lower by 0.2 to 0.9 eV. 126 reactions' tops moved by 0.15 eV (13% of their mean distance from the gas's level): 12 were lower by 0.2 to 1.3 eV, and 14 higher by 0.2 to 1.0. So the fastest rate at 250 °C moved over a hundredfold on 17 of 75 faces. Both searches share their potentials and their rules for sites, and can miss the same path.", "Outside the rates, energies are electronic ones, extrapolated to no smearing, with no zero-point, thermal or entropy terms and no spin–orbit coupling. They hold for this slab and coverage, and the slab's size wasn't varied for this case.", "These are calculated steps on ideal slabs, and no forecast of whether or where a film grows, even where the methods agree. A rule that we built on such steps called 22 of 50 published cases of selective deposition rightly (44%), where always saying “no selectivity” gets 25.", "The Si₃N₄ slab isn't in its lowest form. The values here count from the slab as it was prepared, unless they say otherwise."], "doubts": ["This is one patch of 1.2 nm² of one glass, whose sites differ from each other and from other patches'. Its top has tetrahedra that share an edge, which may be unusually reactive."], "on_the_full_layer": {"doubts": ["Some of these results are doubtful; see the notes after them."], "the_layer_alone": {"room_above_the_roomiest_site_Å": 6.0, "gap_eV": {"r²SCAN+rVV10": 3.91, "HSE06-D3(BJ)": 4.53}, "band_edges_from_the_vacuum_eV": {"r²SCAN+rVV10": {"highest_filled": -4.72, "lowest_empty": -0.81}, "HSE06-D3(BJ)": {"highest_filled": -5.35, "lowest_empty": -0.83}}, "dipole_e_Å": 0.37}, "binding": {"value": {"quantity": "adsorption energy of the whole precursor, which is negative where it binds", "eV": {"r²SCAN+rVV10": -0.76, "HSE06-D3(BJ)": -0.82, "optB88-vdW": -0.91, "rev-vdW-DF2": -0.63, "ωB97M-V": -0.84}, "agreement": "The slab's 5 methods with dispersion agree on the sign, and span 0.28 eV, or 37% of r²SCAN+rVV10's value."}, "held_by": "no bond or hydrogen bond, going by distances", "shortest_distances_Å": {"its C to the face's H": 2.4}, "height_of_its_Ru_above_the_undisturbed_layer's_highest_heavy_atom_Å": -1.6, "bader_charge_of_the_bound_molecule_e": -0.01}, "reactions": [{"sort": "loss of its CO to the gas", "equation": "Ru(tmm)(CO)₃ → Ru(tmm)(CO)₂* + CO"}, {"sort": "addition of the face's N–H to its tmm ligand and its Ru", "equation": "N–H* + Ru(tmm)(CO)₃ → N–Ru(CO)₃(tmm·H)*"}, {"sort": "an attack at a lone pair of the inhibitor's O", "equation": "[C₄H₈O]* + Ru(tmm)(CO)₃ → [C₄H₈O]Ru(tmm)(CO)₂* + CO"}], "not_searched": ["The clean face's reaction Ru(tmm)(CO)₃ → RuC₇H₆O₃(NH₂)*, with what it took from the face in brackets wasn't searched here."], "rates": {"celsius": [150, 250, 350], "gas_pressure_Pa": 10, "log10_collisions_with_a_site_per_second": [4.2, 4.2, 4.1], "the_whole_molecule": {"vibrations": "estimated", "entropy_of_adsorption_J_per_mol_K_at_250_C_and_1_bar": -184, "desorption": {"log10_prefactor_per_second_at_250_C": 17.6, "arrhenius_activation_energy_eV_at_250_C": {"r²SCAN+rVV10": 0.64, "rev-vdW-DF2": 0.52, "optB88-vdW": 0.8, "HSE06-D3(BJ)": 0.71, "ωB97M-V": 0.72}, "log10_rate_constant_per_second": {"r²SCAN+rVV10": [9.9, 11.4, 12.3], "rev-vdW-DF2": [11.3, 12.5, "at once"], "optB88-vdW": [8.1, 9.9, 11.1], "HSE06-D3(BJ)": [9.1, 10.7, 11.8], "ωB97M-V": [8.9, 10.6, 11.7], "spread": [3.2, 2.6, null]}}, "log10_share_of_sites_taken_if_it_did_not_react": {"r²SCAN+rVV10": [-5.7, -7.2, -8.2], "rev-vdW-DF2": [-7.1, -8.4, -9.2], "optB88-vdW": [-3.8, -5.7, -7.0], "HSE06-D3(BJ)": [-4.9, -6.6, -7.7], "ωB97M-V": [-4.7, -6.4, -7.6], "spread": [3.3, 2.7, 2.2]}}, "reactions": [{"equation": "Ru(tmm)(CO)₃ → Ru(tmm)(CO)₂* + CO"}, {"equation": "N–H* + Ru(tmm)(CO)₃ → N–Ru(CO)₃(tmm·H)*"}, {"equation": "[C₄H₈O]* + Ru(tmm)(CO)₃ → [C₄H₈O]Ru(tmm)(CO)₂* + CO, where the inhibitor's group is in square brackets", "vibrations": "estimated", "over_its_transition_state_from_the_bound_molecule": {"log10_prefactor_per_second_at_250_C": 13.1, "log10_rate_constant_per_second": {"r²SCAN+rVV10": [-22.5, -15.7, -11.0], "rev-vdW-DF2": [-21.6, -15.0, -10.5], "optB88-vdW": [-20.5, -14.1, -9.7], "HSE06-D3(BJ)": [-22.2, -15.5, -10.9], "ωB97M-V": [-21.5, -14.9, -10.4], "spread": [2.0, 1.6, 1.3]}}, "log10_rate_per_site_per_second_if_it_were_the_only_reaction": {"r²SCAN+rVV10": [-28.1, -22.9, -19.3], "rev-vdW-DF2": [-28.7, -23.3, -19.7], "optB88-vdW": [-24.3, -19.8, -16.7], "HSE06-D3(BJ)": [-27.1, -22.0, -18.6], "ωB97M-V": [-26.2, -21.3, -18.0], "spread": [4.4, 3.5, 3.0]}}]}, "notes_on_the_results": {"doubts": ["D3's coefficients for Ru switch near these structures, by a step of about 0.11 eV for each such atom, so HSE06-D3(BJ)'s values are less sure."]}}, "run_times": ["annealing of the layer with the learned potential PET-MAD and D3(BJ) (118 atoms): 681 s on 16 vCPUs (AMD EPYC).", "search for the precursor's poses on the layer with the learned potential PET-MAD and D3(BJ) (135 atoms): 603 s on 16 vCPUs (AMD EPYC).", "search for the precursor's reaction in the layer with the learned potential PET-MAD and D3(BJ), 3 runs (135 atoms): 2,136 to 2,972 s each on 16 vCPUs (AMD EPYC, Intel Xeon).", "r²SCAN+rVV10 relaxation of a molecule in the DFT code, with the learned potential PET-MAD choosing the steps, 2 runs (2 to 17 atoms): 14 to 42 s each on 8 vCPUs (AMD EPYC).", "r²SCAN+rVV10 single point of a molecule in the DFT code, with a search for lower electronic states, 2 runs (2 to 17 atoms): 18 to 45 s each on 8 vCPUs (AMD EPYC).", "r²SCAN+rVV10 relaxation, with the learned potential PET-MAD choosing the steps, 15 runs (118 to 135 atoms): 25 to 153 s each on 16 vCPUs (AMD EPYC, Intel Xeon).", "anneals by molecular dynamics, and relaxations with a learned potential, and not DFT, 5 runs (135 atoms): 132 to 167 s each on one shared H100.", "r²SCAN+rVV10 single point, with a search for lower electronic states, 11 runs (118 to 135 atoms): 45 to 239 s each on 16 vCPUs (AMD EPYC, Intel Xeon).", "r²SCAN+rVV10 search for a saddle in the DFT code, with the learned potential PET-MAD choosing the steps, 5 runs (135 atoms): 234 to 1,082 s each on 16 vCPUs (AMD EPYC, Intel Xeon).", "rev-vdW-DF2 single point, with a search for lower electronic states, 2 runs (118 to 135 atoms): 41 to 73 s each on 16 vCPUs (AMD EPYC).", "optB88-vdW single point, with a search for lower electronic states, 2 runs (118 to 135 atoms): 45 to 150 s each on 16 vCPUs (AMD EPYC).", "HSE06-D3(BJ) single point, with a search for lower electronic states (118 atoms): 21 s on one H100.", "ωB97M-V single point, with a search for lower electronic states (118 atoms): 25 s on one H100.", "rev-vdW-DF2 single point of a molecule in the DFT code, with a search for lower electronic states, 2 runs (2 to 17 atoms): 12 to 36 s each on 8 vCPUs (AMD EPYC).", "optB88-vdW single point of a molecule in the DFT code, with a search for lower electronic states, 2 runs (2 to 17 atoms): 10 to 38 s each on 8 vCPUs (AMD EPYC).", "HSE06-D3(BJ) single point of a molecule in the DFT code, with a search for lower electronic states (17 atoms): 16 s on one H200.", "ωB97M-V single point of a molecule in the DFT code, with a search for lower electronic states (17 atoms): 24 s on one H200.", "HSE06-D3(BJ) single point of a molecule in the DFT code, with a search for lower electronic states (2 atoms): 11 s on 8 vCPUs (AMD EPYC).", "ωB97M-V single point of a molecule in the DFT code, with a search for lower electronic states (2 atoms): 28 s on 8 vCPUs (AMD EPYC).", "rev-vdW-DF2 single points on 9 structures in the DFT code, with a search for lower electronic states (135 atoms): 456 s on 16 vCPUs (AMD EPYC).", "optB88-vdW single points on 9 structures in the DFT code, with a search for lower electronic states (135 atoms): 445 s on 16 vCPUs (AMD EPYC).", "HSE06-D3(BJ) single points on 9 structures in the DFT code, with a search for lower electronic states (135 atoms): 126 s on one H100.", "ωB97M-V single points on 9 structures in the DFT code, with a search for lower electronic states (135 atoms): 255 s on one H100.", "r²SCAN+rVV10 force constants by finite differences in the DFT code, 3 runs (118 to 135 atoms): 274 to 965 s each on 16 vCPUs (AMD EPYC, Intel Xeon).", "r²SCAN+rVV10 force constants by finite differences in the DFT code (17 atoms): 810 s on 8 vCPUs (AMD EPYC).", "HSE06-D3(BJ) single point, with a search for lower electronic states (135 atoms): 155 s on 16 vCPUs (AMD EPYC).", "ωB97M-V single point, with a search for lower electronic states (135 atoms): 499 s on 16 vCPUs (AMD EPYC)."]}